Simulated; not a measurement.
{"formula": "La4Pd3Ag", "space_group": "Pmm2", "property": "phonon-limited electrical resistivity", "method": {"name": "Harmonic phonons and their coupling to the electrons by linear response in r²SCAN, without spin–orbit coupling, and then the Boltzmann equation, whose result our own script scales to the converged plasma energy", "program": "dft", "known_error": "In our tests it gave 0.35 to 1.6 times the measured resistivities of 37 compounds, and typically 0.85 times."}, "notes": ["The mesh of phonons stands for a supercell 11 Å wide. The electrons' smearing of 0.4 eV, with which the phonons were calculated, can hide a weak charge-density wave. For the sums over the Fermi surface, the phonons and their coupling were interpolated onto a much denser mesh.", "The resistivity that is given without an axis is the inverse of the conductivity's mean over directions, the mean free path is a mean too, and the plasma energy a root mean square.", "In our tests on 20 superconductors, λ in r²SCAN was typically 1.5 times the value inferred from experiment."], "caution": "Some of these results are doubtful; see the notes after them.", "structure": {"cell": {"a": 4.003, "b": 4.752, "c": 11.109}, "sites": [["La", "1a", 0, 0, 0], ["La", "1b", 0, 0.5, 0.2812], ["La", "1c", 0.5, 0, 0.5016], ["La", "1d", 0.5, 0.5, 0.7625], ["Pd", "1a", 0, 0, 0.7225], ["Pd", "1b", 0, 0.5, 0.5487], ["Pd", "1c", 0.5, 0, 0.2219], ["Ag", "1d", 0.5, 0.5, 0.0572]], "relaxed_in": "r²SCAN", "starting_structure": "a calculated one from the Alexandria database"}, "values": {"resistivity_300K_microohm_cm": 36, "resistivity_by_axis_300K_microohm_cm": {"a": 39, "b": 26, "c": 52}, "resistivity_rise_300K_percent_per_K": 0.34, "resistivity_77K_microohm_cm": 8.1, "resistivity_of_8nm_wire_along_best_of_three_axes_300K_microohm_cm": 36, "current_weighted_mean_free_path_300K_nm": 4.0, "drude_lifetime_300K_fs": 7.7, "electronic_thermal_conductivity_by_wiedemann_franz_300K_W_per_m_K": 20, "plasma_energy_eV": 4.2, "plasma_energy_by_axis_eV": {"a": 4.2, "b": 4.9, "c": 3.5}, "root_mean_square_fermi_speed_1e6_m_per_s": 0.47, "states_of_both_spins_at_fermi_level_per_eV_per_atom": 0.81, "electron_phonon_coupling_lambda": 0.55, "transport_electron_phonon_coupling": 0.54, "phonon_energy_below_which_half_of_the_transport_coupling_lies_meV": 8.0, "phonon_energy_below_which_half_of_the_resistivity_at_77K_lies_meV": 7.6}, "ground_state": {"method": "r²SCAN", "program": "dft", "energy_above_hull_meV_per_atom": 12, "magnetic_order": "none"}, "notes_on_the_results": {"notes": ["In μΩ cm, the resistivity is 1207 times the transport coupling, λ_tr, over the square of the plasma energy in eV, times 0.99 for how fully 300 K excites the phonons, and times 0.99 for the rest: the current favours the states that scatter least, and the bands change within kT of the Fermi level. The rise with temperature and the value at 77 K are by Ziman's formula, which at 77 K lay 10 to 80% above the full Boltzmann equation in our tests.", "The wire is a square one along b, the best of three directions at right angles, whose walls scatter every electron diffusely. Wires in other directions may differ: in our two tests on cubic metals, they gave up to 7% more in NiAl, and about twice as much in ReO₃.", "The mean free path isn't scaled to the converged plasma energy, and its convergence with the mesh for the Fermi surface wasn't checked. With an eighth of the points on the mesh for the Fermi surface, the resistivity comes out within 1%, and the wire's differs by under 1%. The full mesh's density of states is within 3% of the converged one. The phonons' own mesh wasn't refined. The phonons were calculated directly at none of the wavevectors that would double the primitive cell, so an instability there could be missed."]}, "run_times": {"this_property": ["r²SCAN single point, 2 runs (8 atoms): 13 s (40 k-points) and 48 s (432 k-points) on 4 vCPUs (Intel Xeon).", "r²SCAN relaxation (8 atoms, 192 k-points, 6 steps): 22 s on 16 vCPUs (Intel Xeon).", "r²SCAN DFPT electron–phonon coupling with its ground state, Boltzmann resistivity and Eliashberg equations (8 atoms, 243 k-points, 9-point q-mesh, 4,608-point fine k- and q-mesh): 22 min on 60 vCPUs (Intel Xeon).", "Together these used 22 vCPU-hours."]}}